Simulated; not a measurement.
{"formula": "C6H6BNO4", "space_group": "P2_1/c", "property": "refractive index and optical absorption", "method": {"name": "r²SCAN+rVV10 by independent particles, moved to HSE06's gap, without excitons, local fields, phonons or spin–orbit coupling", "program": "dft", "known_error": "In our tests on three crystals of molecules or rare-gas atoms the refractive index was 6 to 9% too high, partly because their relaxed cells are denser than the measured ones."}, "notes": ["Local fields, which are strong in a molecule or a molecular ion, would lower the index most along its bonds, and can halve the birefringence, though they hardly changed a carbonate's.", "The onsets rest on HSE06's gap, which is too narrow in such crystals, and leave out excitons, which lower a real edge and so take back much of that error, or reverse it. In our two tests, that gap lay 0.3 and 0.4 eV above the measured edge of absorption.", "Coordinates of k are in the reciprocal axes of the conventional cell.", "The remaining notes are on the crystal's structure and ground state.", "In a crystal of molecules, the gap in r²SCAN+rVV10 was typically 35 to 45% narrower than by G₀W₀ in our tests."], "values": {"refractive_index_at_long_wavelengths": 1.79, "electronic_permittivity": 3.21, "refractive_index_at_589_nm": 1.86, "refractive_index_at_589_nm_by_polarisation": {"at 30° from a": 1.64, "along b": 1.87, "at 42° from c": 2.06}, "birefringence_at_long_wavelengths": 0.342, "birefringence_at_589_nm": 0.416, "abbe_number": 14, "onset_of_direct_absorption_at_1_per_μm_eV": 3.51, "onset_above_band_gap_eV": 0.06, "onset_of_direct_absorption_at_10_per_μm_eV": 3.71, "direct_absorption_at_589_nm_per_μm": 0, "efficiency_of_an_ideal_solar_cell_0.5_μm_thick_by_direct_absorption_percent": 1.2}, "structure": {"cell": {"a": 8.013, "b": 7.522, "c": 11.745, "beta": 102.15}, "sites": [["C", "4e", 0.1063, 0.1607, 0.4364], ["C", "4e", 0.1447, 0.2371, 0.037], ["C", "4e", 0.1856, 0.5006, 0.9253], ["C", "4e", 0.268, 0.2002, 0.6292], ["C", "4e", 0.3059, 0.567, 0.0189], ["C", "4e", 0.3463, 0.037, 0.6202], ["H", "4e", 0.0804, 0.1124, 0.0431], ["H", "4e", 0.1504, 0.5722, 0.8439], ["H", "4e", 0.2429, 0.6613, 0.3622], ["H", "4e", 0.3025, 0.223, 0.2087], ["H", "4e", 0.441, 0.5116, 0.1937], ["H", "4e", 0.4326, 0.0803, 0.9066], ["B", "4e", 0.3916, 0.7457, 0.5138], ["O", "4e", 0.0481, 0.6382, 0.2521], ["O", "4e", 0.1176, 0.6541, 0.6437], ["O", "4e", 0.3415, 0.6296, 0.4227], ["O", "4e", 0.4807, 0.1977, 0.8967], ["N", "4e", 0.0276, 0.7203, 0.1588]], "relaxed_in": "r²SCAN+rVV10", "starting_structure": "a measured one from the Crystallography Open Database"}, "ground_state": {"method": "r²SCAN+rVV10", "program": "dft", "energy_above_hull_meV_per_atom": 405, "magnetic_order": "none"}, "notes_on_the_results": {"notes": ["Every transition is moved up by 0.79 eV, which makes the least direct gap 3.50 eV, as in HSE06. The band gap in HSE06 is 3.45 eV, and without phonons nothing is absorbed between the two.", "The transition across r²SCAN+rVV10's least direct gap, at a point near k = (0.43, 0, −0.06), is weak: its Kane energy 2|p|²/m is 0.13 eV, as a mean over polarisations. Several states lie at each end, and the Kane energy is summed over those at one end. The first transition at that point whose mean Kane energy is 1 eV or more lies 0.45 eV higher.", "Some polarisation reaches 1 per μm at 3.50 eV, and at 3.60 eV all of them do, a spread of 0.10 eV. The first polarisation lies at 27° from c and the last at 21° from a, 84° apart.", "Up to 10 eV, the mean ε₂, smoothed by 0.1 eV, has peaks of 3.5 at 4.0 eV, 4.9 at 5.5 eV, 3.4 at 6.3 eV and 0.44 at 8.0 eV.", "The remaining notes are on the crystal's structure and ground state.", "Its volume ends 6% smaller than in the measured structure from which it began. The calculation leaves out thermal and zero-point expansion."]}, "run_times": {"this_property": ["HSE06 single point with band energies (72 atoms, 18 k-points, bands at 7 k-points): 43 s on 32 vCPUs (Intel Xeon).", "r²SCAN+rVV10 single point with independent-particle optics (72 atoms, 24 k-points, 294 bands, k·p interpolation between the k-points): 70 s on 16 vCPUs (Intel Xeon).", "r²SCAN+rVV10 single point with independent-particle optics (72 atoms, 24 k-points, 1 k-point for the optics, 100 empty bands): 19 s on 16 vCPUs (AMD EPYC).", "Together these used 47 vCPU-minutes."]}}